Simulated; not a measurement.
{"formula": "Ta5Nb4Fe", "space_group": "P4/mmm", "property": "surface energy and work function", "of": {"face": "(1 1 0)", "termination": "Ta5Nb4Fe, with Ta5Nb4Fe at 2.30 Å beneath it as cut"}, "method": {"name": "r²SCAN on a slab", "program": "dft", "known_error": "In our r²SCAN tests on four faces of Fe and Ni, work functions were 0.25 to 1.0 eV too low, and Fe's mean surface energy matched measurement; other magnets' are untested."}, "notes": ["The slab was started in the crystal's magnetic order, and no other was tried at the face.", "The surface stress is rough: in our test on one face of a metal, it went from 0.8 to 1.9 N/m with the mesh and the thickness.", "The moments are sizes, for each element's outermost atoms, however deep those lie. Each is within a sphere whose radius is about 0.4 of its atom's shortest bond, so a change in that bond at the face changes the value by that alone.", "The cut breaks 21.3 Ta–Nb (2.83 to 2.86 Å), 13.3 Ta–Ta (3.26 Å), 10.6 Nb–Nb (3.26 Å) and 5.3 Ta–Fe (2.74 Å) bonds per nm², for the two new faces together.", "The slab is bare and stoichiometric. A learned potential (PET-OMat) chose its cut and starting positions, from which r²SCAN relaxed it. A reconstruction may have been missed, and no other thickness was tried.", "The values leave out spin–orbit coupling.", "The remaining notes are on the crystal's structure and ground state.", "r²SCAN puts the magnetic metals Cr, Fe and Co too low in energy beside many of their compounds, so one that has been made can seem unstable, most of all where that element is among its competing phases.", "r²SCAN can give a metal moments that are too large, or that the real one lacks, and can choose the wrong order."], "caution": "The crystal's structure or ground state is in some doubt; see the notes after the results.", "structure": {"cell": {"a": 3.256, "c": 16.347}, "sites": [["Ta", "1a", 0, 0, 0], ["Ta", "2g", 0, 0, 0.2067], ["Ta", "2g", 0, 0, 0.4095], ["Nb", "2h", 0.5, 0.5, 0.1026], ["Nb", "2h", 0.5, 0.5, 0.3071], ["Fe", "1d", 0.5, 0.5, 0.5]], "relaxed_in": "r²SCAN", "starting_structure": "a calculated one from the Alexandria database", "slab": {"atoms": 100, "thickness_A": 11.5, "surface_cell": {"a": 4.6, "b": 32.69, "gamma": 90.0}}}, "values": {"surface_energy_J_per_m2": 2.4, "work_function_eV": 4.61, "tensile_surface_stress_averaged_over_directions_N_per_m": 2.9, "outer_atoms_move_out_from_slab_middle_A": {"Ta": {"least": -0.2, "greatest": -0.06}, "Nb": -0.01, "Fe": -0.29}, "moment_within_spheres_of_topmost_atoms_μB": {"Fe": 2.24}, "their_moment_within_spheres_in_the_crystal_μB": {"Fe": 1.95}}, "ground_state": {"method": "r²SCAN", "program": "dft", "energy_above_hull_meV_per_atom": 38, "magnetic_order": "antiferromagnetic", "kind_of_order_is_decided_in_this_method": false}, "notes_on_the_results": {"notes": ["The remaining notes are on the crystal's structure and ground state.", "The magnetic order is undecided, since the lowest states are too close to rank with confidence."]}, "run_times": {"this_property": ["The learned potential PET-OMat, first guess at the structure, which DFT may not use (20 atoms): 7 s on 4 vCPUs (AMD EPYC).", "The learned potential PET-OMat, screening and relaxations of candidate slabs, 4 runs: from 37 s (at most 96 atoms, 1 face) to 83 s (at most 96 atoms, 7 faces) on 16 vCPUs (Intel Xeon), summing to 3.8 min.", "r²SCAN relaxation in a fixed cell, 4 runs (spin-polarised, cell with vacuum): from 40 s (20 atoms, 144 k-points, 4 steps) to 7.0 min (80 atoms, 24 k-points, 5 steps) on 16 vCPUs, summing to 13 min.", "r²SCAN single point, 7 runs (spin-polarised): from 41 s (20 atoms, 289 k-points, cell with vacuum) to 7.6 min (100 atoms, 24 k-points, cell with vacuum) on 16 vCPUs, summing to 18 min.", "Together these used 9.3 vCPU-hours.", "These runs were for 4 cuts of its faces together."]}}